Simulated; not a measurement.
{"formula": "Ca2Pd3O8", "space_group": "C2/m", "property": "infrared spectrum", "method": {"name": "r²SCAN, from the harmonic vibrations at Γ and the Born charges", "program": "dft", "known_error": "In our tests of r²SCAN on 200 measured infrared and Raman lines of 41 crystals, half of the frequencies were within 1.6% and nine in ten within 7%, soft ones worst, but no intensity was compared with a measurement."}, "notes": ["By symmetry, the optical modes are 10Ag + 8Bg, seen in Raman spectra alone; and 7Au + 11Bu, seen in infrared spectra alone.", "Only a few kinds of bond are examined in naming a mode's motion, so it may also stretch others.", "The lines are at their harmonic, transverse frequencies. Stability away from Γ wasn't calculated. Intensities are areas, averaged over directions and for a mole of the formula as it's written. A relative one has the largest as 100, and is null where symmetry forbids the line. Brackets give the direction of the field that is absorbed. Only the main shares of the kinetic energy are given.", "The remaining notes are on the crystal's structure and ground state.", "In our tests on compounds of Rh, Ir, Pd, Pt or Au with oxygen or a halogen, the gap in r²SCAN was typically 30 to 50% narrower than HSE06's, which may itself be too wide."], "caution": "Some of these results are doubtful; see the notes after them.", "structure": {"cell": {"a": 11.07, "b": 6.129, "c": 5.191, "beta": 109.93}, "sites": [["Ca", "4i", 0.2791, 0, 0.8422], ["Pd", "2a", 0, 0, 0], ["Pd", "4h", 0, 0.2538, 0.5], ["O", "4i", 0.099, 0, 0.4069], ["O", "4i", 0.3964, 0, 0.5549], ["O", "8j", 0.1078, 0.2234, 0.8958]], "relaxed_in": "r²SCAN", "starting_structure": "a calculated one from the Open Quantum Materials Database"}, "values": {"infrared_active_lines": 18, "strongest_line_cm-1": 507, "its_intensity_km_per_mol": 1373, "total_intensity_km_per_mol": 7858, "highest_polar_longitudinal_frequency_cm-1": 666, "lines": [{"frequency_cm-1": 163, "symmetry": "Bu (⊥ b)", "relative_intensity": 2, "raman_active": false, "kinetic_energy": "Pd 45%, O 44%"}, {"frequency_cm-1": 165, "symmetry": "Bg", "relative_intensity": null, "raman_active": true, "kinetic_energy": "Pd 62%, O 22%, Ca 16%"}, {"frequency_cm-1": 182, "symmetry": "Au (∥ b)", "relative_intensity": 6, "raman_active": false, "kinetic_energy": "Ca 52%, Pd 35%"}, {"frequency_cm-1": 200, "symmetry": "Ag", "relative_intensity": null, "raman_active": true, "kinetic_energy": "Ca 88%"}, {"frequency_cm-1": 207, "symmetry": "Bu (⊥ b)", "relative_intensity": 10, "raman_active": false, "kinetic_energy": "Ca 75%, Pd 19%"}, {"frequency_cm-1": 217, "symmetry": "Ag", "relative_intensity": null, "raman_active": true, "kinetic_energy": "Ca 88%"}, {"frequency_cm-1": 221, "symmetry": "Bg", "relative_intensity": null, "raman_active": true, "kinetic_energy": "Pd 76%, O 21%"}, {"frequency_cm-1": 240, "symmetry": "Ag", "relative_intensity": null, "raman_active": true, "kinetic_energy": "O 89%"}, {"frequency_cm-1": 245, "symmetry": "Bu (⊥ b)", "relative_intensity": 39, "raman_active": false, "kinetic_energy": "Ca 65%, Pd 24%"}, {"frequency_cm-1": 248, "symmetry": "Au (∥ b)", "relative_intensity": 9, "raman_active": false, "kinetic_energy": "Pd 64%, Ca 23%"}, {"frequency_cm-1": 257, "symmetry": "Bg", "relative_intensity": null, "raman_active": true, "kinetic_energy": "Ca 63%, O 25%"}, {"frequency_cm-1": 268, "symmetry": "Bu (⊥ b)", "relative_intensity": 7, "raman_active": false, "kinetic_energy": "Pd 46%, O 45%"}, {"frequency_cm-1": 302, "symmetry": "Bg", "relative_intensity": null, "raman_active": true, "kinetic_energy": "O 70%, Ca 16%"}, {"frequency_cm-1": 329, "symmetry": "Ag", "relative_intensity": null, "raman_active": true, "kinetic_energy": "Pd 72%, O 18%"}, {"frequency_cm-1": 340, "symmetry": "Au (∥ b)", "relative_intensity": 0, "raman_active": false, "kinetic_energy": "O 93%"}, {"frequency_cm-1": 342, "symmetry": "Bu (⊥ b)", "relative_intensity": 3, "raman_active": false, "kinetic_energy": "Pd 67%, O 29%"}, {"frequency_cm-1": 384, "symmetry": "Ag", "relative_intensity": null, "raman_active": true, "kinetic_energy": "O 90%"}, {"frequency_cm-1": 404, "symmetry": "Bu (⊥ b)", "relative_intensity": 7, "raman_active": false, "kinetic_energy": "O 88%"}, {"frequency_cm-1": 432, "symmetry": "Bg", "relative_intensity": null, "raman_active": true, "kinetic_energy": "O 92%", "motion": "stretches Pd–O"}, {"frequency_cm-1": 477, "symmetry": "Au (∥ b)", "relative_intensity": 62, "raman_active": false, "kinetic_energy": "O 90%", "motion": "stretches Pd–O"}, {"frequency_cm-1": 477, "symmetry": "Bu (⊥ b)", "relative_intensity": 0, "raman_active": false, "kinetic_energy": "O 94%", "motion": "stretches Pd–O"}, {"frequency_cm-1": 478, "symmetry": "Ag", "relative_intensity": null, "raman_active": true, "kinetic_energy": "O 96%", "motion": "stretches Pd–O"}, {"frequency_cm-1": 507, "symmetry": "Bu (⊥ b)", "relative_intensity": 100, "raman_active": false, "kinetic_energy": "O 83%, Pd 17%", "motion": "stretches Pd–O"}, {"frequency_cm-1": 518, "symmetry": "Ag", "relative_intensity": null, "raman_active": true, "kinetic_energy": "O 97%", "motion": "stretches Pd–O"}, {"frequency_cm-1": 523, "symmetry": "Bg", "relative_intensity": null, "raman_active": true, "kinetic_energy": "O 84%, Pd 15%", "motion": "stretches Pd–O"}, {"frequency_cm-1": 528, "symmetry": "Bg", "relative_intensity": null, "raman_active": true, "kinetic_energy": "O 90%", "motion": "stretches Pd–O"}, {"frequency_cm-1": 531, "symmetry": "Au (∥ b)", "relative_intensity": 97, "raman_active": false, "kinetic_energy": "O 80%, Pd 19%", "motion": "stretches Pd–O"}, {"frequency_cm-1": 549, "symmetry": "Bu (⊥ b)", "relative_intensity": 81, "raman_active": false, "kinetic_energy": "O 86%", "motion": "stretches Pd–O"}, {"frequency_cm-1": 554, "symmetry": "Ag", "relative_intensity": null, "raman_active": true, "kinetic_energy": "O 99%", "motion": "stretches Pd–O"}, {"frequency_cm-1": 562, "symmetry": "Au (∥ b)", "relative_intensity": 32, "raman_active": false, "kinetic_energy": "O 92%", "motion": "stretches Pd–O"}, {"frequency_cm-1": 568, "symmetry": "Bg", "relative_intensity": null, "raman_active": true, "kinetic_energy": "O 95%", "motion": "stretches Pd–O"}, {"frequency_cm-1": 585, "symmetry": "Au (∥ b)", "relative_intensity": 24, "raman_active": false, "kinetic_energy": "O 96%", "motion": "stretches Pd–O"}, {"frequency_cm-1": 587, "symmetry": "Bu (⊥ b)", "relative_intensity": 41, "raman_active": false, "kinetic_energy": "O 87%", "motion": "stretches Pd–O"}, {"frequency_cm-1": 600, "symmetry": "Ag", "relative_intensity": null, "raman_active": true, "kinetic_energy": "O 98%", "motion": "stretches Pd–O"}, {"frequency_cm-1": 612, "symmetry": "Bu (⊥ b)", "relative_intensity": 51, "raman_active": false, "kinetic_energy": "O 81%, Pd 19%", "motion": "stretches Pd–O"}, {"frequency_cm-1": 638, "symmetry": "Ag", "relative_intensity": null, "raman_active": true, "kinetic_energy": "O 97%", "motion": "stretches Pd–O"}]}, "ground_state": {"method": "r²SCAN", "program": "dft", "energy_above_hull_meV_per_atom": 5, "magnetic_order": "none"}, "notes_on_the_results": {"notes": ["The second strongest line, at 531 cm⁻¹, is 97% as strong as the strongest, so a small error could make them change places.", "The Born charges, as means over directions and each element's atoms, are 2.69 for Ca, 3.05 for Pd and −1.82 for O. A line's dipole needn't follow from the mean Born charges, since their principal values run from 2.22 to 3.57 for Ca, from 0.97 to 5.15 for Pd and from −2.68 to −0.52 for O.", "The remaining notes are on the crystal's structure and ground state.", "The crystal lies 5 meV per atom above another structure of this formula, one built by analogy with a form of Ca₂Pt₃O₈, in space group R-3m."]}, "run_times": {"this_property": ["r²SCAN DFPT Γ-point phonons, permittivity and Born charges with their ground state (13 atoms, 135 k-points, further k-points of its own for the field's response): 26 s on 16 vCPUs (AMD EPYC)."]}}